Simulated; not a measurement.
{"film": "amorphous Ga₂O₃", "defect": "an added water molecule", "series": "Water molecules in amorphous Ga₂O₃, from site to site", "method": "Plane-wave PAW DFT in our DFT code, at the one k-point (¼, ¼, ¼) and at the film's own fixed lattice. r²SCAN found the structures, with the middle of a smooth cutoff at 330 eV in the searches and then at 540 eV. HSE06, DD-PBE0 and HISS are single points at those structures, at 510 eV. DD-PBE0 has 1/ε∞ = 0.307 of exact exchange, by the film's calculated ε∞, and HISS is a double range-separated hybrid. An even number of electrons was relaxed without spin, and then tested for a lower magnetic state in r²SCAN, but not in the hybrids. \"HSE06, relaxed\" is no single point, but has each structure converged again in HSE06. At each charge DFT relaxed starting structures about the site. Where a first round of those gave a form of the wanted sort, with an even number of electrons, a learned potential proposed more. The lowest form of that sort was taken, which needn't be the lowest in the cell. Where hops were searched, it then settled, step by step, into any lower minimum that it reaches with its charge kept, either over less than 0.2 eV or, if that minimum is no hop away, by a way no higher than its lowest hop. The film wasn't annealed about it. Only the neutral molecule was searched, whole or split into two hydroxyls. For those, each H in turn was also tried on every O within 6 Å of the chosen one, so they needn't be neighbours. The first starts lay within about 3.5 Å of the chosen O, and were followed wherever they relaxed to. No dispersion correction was added, which would lower a molecule's energy in the film. Its turning and rattling are treated as harmonic vibrations, which is crude in a wide void. A formation energy counts from the free molecule at rest. The edges are from a 2×2×2 mesh through Γ. Electrons that spread over more than a quarter of the atoms are the band's, and give no value. Atoms' charges and spins, lengths and harmonic wavenumbers are r²SCAN's, the last with all but the defect's own atoms held. A free energy adds the ideal gases, those atoms' modes and an O₂'s spin states, less the chosen O's three modes for each O of the film that those atoms include or replace, and no other change in the film's vibrations or edges. To see whether the glass itself had relaxed, each of r²SCAN's forms was undone and relaxed, which can miss a gain. A form one hop away wasn't, and may include one. It's the end of a hop that was recorded, and others may end lower. In, Ga and Zn count as bonded to O, F or N within 2.65, 2.35 and 2.5 Å, and to Cl within 0.35 more. Two anions are bonded within 2.1 Å, or 2.3 with Cl. A metal's count of O leaves out an added O₂. Its bond to O is broken or made if it passes that length by 0.15 Å on both sides. Coordinates are in Å from the middle of the defect's anions, or from the O that has most of a lone hole, as are a form's distances to the chosen site and to other forms. The film's change leaves out any atom that is added or taken out, with its bonds.", "film's_making": "The film is modelled by 8 cubic, periodic and stoichiometric cells of 180 atoms, with no surface and no hydrogen of their own. A learned potential cooled each from a melt, at 10 K/ps from 1,900 to 700 K, at no pressure. r²SCAN relaxed the cells to zero pressure, though a cube keeps a shear stress of about 1 GPa, and aged them: it put a vacancy (neutral, and +2) or a proton at each O, or a hydride beside each metal atom, relaxed, undid that and relaxed again, and kept any form that was over 0.04 eV lower with no O–O or metal–metal bond. A wider search can still find lower ones. A sputtered or ALD film isn't made so, and its structure may differ.", "known_errors": "At 30 sites of ten such defects in three compositions, r²SCAN's search was repeated with up to twice the starts and other random shakes. Of their 55 forms, 51 kept their energy within 0.05 eV. The other four differed by 0.3 to 0.5 eV (20 to 35% of r²SCAN's mean gap), two each way, so a search can miss a lower form. In cells four times as large, relaxed again in r²SCAN at the lower cutoff and with no new search, 55 formation energies moved by 0.13 eV, and 39 levels by 0.12 (root mean squares; both about 9% of that gap). Those of charged added O, of two holes and of two trapped electrons moved by up to 0.5. At the same structures, 16 r²SCAN levels differed in VASP by 0.04 eV, and 47 formation energies by 0.08 (root mean squares; 3 and 6% of that gap).", "lab_check": "No energy or level of this defect in an amorphous film was compared with a measurement, so those and their trends with composition are unchecked. In crystals, the enthalpies of making Zn(OH)₂, GaOOH and In(OH)₃ from their metals' oxides and water vapour were compared with measured ones, at 298 K and with r²SCAN's harmonic modes. HSE06's were 20% off (0.14 eV for each H₂O; a root mean square), within our bar of 0.2 eV, DD-PBE0's 19%, HISS's 18% and r²SCAN's 6%. HSE06's changes between metals were off by 97% of the measured changes (0.2 eV), which misses our bar of 50%, mostly as it binds GaOOH's water too weakly. The other hybrids' were about as far off, and r²SCAN's by 25%.", "cell": {"atoms": "Ga72 O108", "side_Å": 12.8, "film's_density_g/cm³": 5.26}, "site": "cell 7, site 178, an O that was chosen beside its cell's widest void, though its defect then led to a lower form of the cell", "cell's_gap_eV": {"r²SCAN": 2.29, "HSE06": 3.44, "DD-PBE0": 4.73, "HISS": 4.47, "HSE06, relaxed": 3.41}, "charges": [{"charge": "0", "starting_structures": "191", "it_is": "two hydroxyls", "its_anions": [{"atom": "O", "its_metals_(and_how_many_O_each_has)": "Ga at 1.89 Å (4 O), Ga at 2.10 Å (5 O)", "Bader_charge_e": -1.33}, {"atom": "O", "its_metals_(and_how_many_O_each_has)": "Ga at 1.87 Å (5 O), Ga at 1.90 Å (5 O)", "Bader_charge_e": -1.31}], "hydrogen": [{"nearest_O_Å": 1.06, "next_O_Å": 1.37, "between_those_O_Å": 2.43, "nearest_O's_metals": "Ga at 1.89 Å (4 O), Ga at 2.10 Å (5 O)", "other_H_Å": 5.06, "Bader_charge_e": 0.64}, {"nearest_O_Å": 1.041, "next_O_Å": 1.44, "between_those_O_Å": 2.47, "nearest_O's_metals": "Ga at 1.87 Å (5 O), Ga at 1.90 Å (5 O)", "other_H_Å": 5.06, "Bader_charge_e": 0.65}], "from_the_chosen_site_Å": 6.36, "film's_change": {"furthest_move": "O by 2.66 Å", "move_over_0.5_Å": "10 O and 6 Ga", "bonds_broken": "10 Ga–O", "bonds_made": "7 Ga–O"}, "atoms_within_3.5_Å_xyz": "O 0.75 -0.47 -0.25; Ga -0.54 0.39 0.73; O -2.08 -0.47 0.26; Ga 0.42 -0.92 -2.01; H -1.72 -1.38 -0.70; O -0.08 0.05 2.46; O -1.27 2.12 0.48; Ga 2.24 -1.28 0.56; H 2.10 1.27 1.31; O -1.34 -1.95 -1.51; O 1.34 1.95 1.51; O -0.48 2.16 -2.11; O 1.80 0.37 -2.64; O 3.04 0.18 1.32; O -0.57 -0.12 -3.33; Ga -0.34 3.30 -0.65", "its_own_atoms'_wavenumbers_cm⁻¹": [2320, 2011, 1350, 1217, 1180, 1088, 574, 538, 532, 444, 313, 307], "formation_energy_eV": {"r²SCAN": -0.98, "HSE06": -0.76, "DD-PBE0": -0.89, "HISS": -1.1, "HSE06, relaxed": -0.75}, "to_add_for_a_free_energy_eV": {"against": "0.01 bar of H₂O"}, "lowest_form_of_the_other_sort": {"it_is": "a whole molecule", "its_anions": [{"atom": "O", "its_metals_(and_how_many_O_each_has)": "Ga at 1.99 Å (5 O)", "Bader_charge_e": -1.29}], "hydrogen": [{"nearest_O_Å": 0.993, "next_O_Å": 1.81, "between_those_O_Å": 2.8, "nearest_O's_metals": "Ga at 1.99 Å (5 O)", "other_H_Å": 1.66, "Bader_charge_e": 0.66}, {"nearest_O_Å": 1.008, "next_O_Å": 1.59, "between_those_O_Å": 2.55, "nearest_O's_metals": "Ga at 1.99 Å (5 O)", "other_H_Å": 1.66, "Bader_charge_e": 0.64}], "from_the_chosen_site_Å": 2.91, "film's_change": {"furthest_move": "O by 1.45 Å", "move_over_0.5_Å": "6 O and 5 Ga", "bonds_broken": "5 Ga–O", "bonds_made": "3 Ga–O"}, "its_own_atoms'_wavenumbers_cm⁻¹": [3191, 2896, 1512, 1146, 910, 715, 404, 306, 174], "formation_energy_eV": {"r²SCAN": -0.34, "HSE06": -0.1, "DD-PBE0": -0.2, "HISS": -0.26, "HSE06, relaxed": -0.09}, "to_add_for_a_free_energy_eV": {"against": "0.01 bar of H₂O"}}}], "two_hydroxyls_over_the_whole_molecule_eV": {"r²SCAN": -0.64, "HSE06": -0.66, "DD-PBE0": -0.7, "HISS": -0.85, "HSE06, relaxed": -0.65}, "notes": ["Adding this defect and undoing it lowered the cell by 0.63 eV in r²SCAN, so the search began again from the lower cell, in which the chosen O may have moved, and all values are counted from that.", "At charge 0, a lower form of at least one sort was kept from the search before that. Its film's change may include the difference between the two cells.", "At charge 0, the film doesn't go back once the defect is undone, but in r²SCAN stays 0.45 eV over where it began."], "note_on_the_runs": "A run of rough relaxations has up to four, with the time of all and the steps of the longest.", "run_times": ["rough r²SCAN relaxations of a search, in our DFT code, 204 runs (180 to 183 atoms): 75 to 2,777 s each on 4 vCPUs (AMD EPYC, Intel Xeon).", "relaxations with a learned potential, and not DFT, 4 runs (183 atoms): 5 to 11 s each on one shared H100.", "r²SCAN relaxation and single point, in our DFT code, 7 runs (180 to 183 atoms): 165 to 527 s each on 8 vCPUs (AMD EPYC, Intel Xeon).", "single points in HSE06, DD-PBE0, HISS, with the search for lower states, in our DFT code, 3 runs (180 to 183 atoms): 39 to 57 s each on one H100.", "HSE06 relaxation and single point, in our DFT code, 3 runs (180 to 183 atoms): 21 to 27 s each on one H100.", "r²SCAN force constants by finite differences, in our DFT code, 3 runs (180 to 183 atoms): 296 to 898 s each on 8 vCPUs (AMD EPYC, Intel Xeon).", "the molecule H₂O in each method, with its modes, in our DFT code (3 atoms): 365 s on 8 vCPUs (Intel Xeon).", "rough r²SCAN relaxations of a search, in our DFT code (180 atoms): 12 s on one H200.", "single points in r²SCAN, HSE06, DD-PBE0, HISS, with the search for lower states, in our DFT code (180 atoms): 128 s on one H100.", "single points in HSE06, with the search for lower states, in our DFT code (180 atoms): 39 s on one H100.", "r²SCAN relaxation and single point, in our DFT code (180 atoms): 14 s on one H200."]}